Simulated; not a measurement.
{"formula": "KCaRhCl6", "space_group": "P-31c", "property": "Bader charges", "method": {"name": "r²SCAN+rVV10, with Bader's analysis of the density", "program": "our DFT code", "known_error": "In our tests on over 100 crystals, our DFT code's and VASP's mean charges of an element differed by 0.01 e in the median, and by about 0.3 e at most, in perchlorates, where our DFT code's match a calculation with all the electrons."}, "notes": ["A Bader charge is not an oxidation state: in a salt it's usually smaller, and in an alloy it also counts how the atoms share the space.", "Our own script averages the atoms' charges, and gives any maximum of the density on a bond between two like atoms of a non-metal or metalloid to those atoms.", "The remaining notes are on the crystal's structure and ground state.", "In our tests on compounds of Rh, Ir, Pd, Pt or Au with oxygen or a halogen, the gap in r²SCAN+rVV10 was typically 30 to 50% narrower than HSE06's, which may itself be too wide."], "structure": {"cell": {"a": 6.645, "c": 12.974}, "sites": [["K", "2b", 0, 0, 0], ["Ca", "2c", "1/3", "2/3", 0.25], ["Rh", "2d", "2/3", "1/3", 0.25], ["Cl", "12i", 0.0419, 0.3858, 0.6428]], "relaxed_in": "r²SCAN+rVV10", "starting_structure": "a calculated one from the Alexandria database"}, "values": {"mean_charges_e": {"K": 0.87, "Ca": 1.6, "Rh": 1.04, "Cl": -0.59}, "mean_basin_volumes_Å3": {"K": 21.3, "Ca": 13.2, "Rh": 13.3, "Cl": 32.5}}, "ground_state": {"method": "r²SCAN+rVV10", "program": "our DFT code", "energy_above_hull_meV_per_atom": 45, "magnetic_order": "none"}, "notes_on_the_results": {"notes": ["The basins leave out 2% of the cell, where the density is under 0.001 electrons per bohr³."]}, "run_times": {"this_property": ["Our DFT code, r²SCAN+rVV10 single point with Bader charges (18 atoms, 108 k-points): 9 s on 16 vCPUs (AMD EPYC)."]}}